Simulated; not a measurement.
{"material": "amorphous SiO₂/largely crystalline HfO₂ with an oxide layer of 75% Gd and 25% B", "family": "dipole layers between amorphous silica and largely crystalline hafnia", "design": {"dopant": "B", "codopant": "Gd", "share": 75}, "added_cations_1e14_per_cm2": {"B": 1.81, "Gd": 5.44}, "method": "Learned potentials made this structure. NEP89 quenched the two films, and PET-MAD relaxed them, and then, with every mass set to 25 u, melted the middle of the stack at 5000 K, held it at 3200 K for 4.5 ps, cooled it to 1400 K in 9 ps and then to 100 K, and relaxed it. r²SCAN in VASP at 420 eV (PAW, Γ point, dipole correction) then relaxed it for up to 12 steps, towards 0.12 eV/Å. Atoms tagged 0 stayed where the potentials put them, and those tagged 2 moved as one body. A threshold shift is the vacuum step of a blank, which is the same stack with a layer of HfO₂, less this stack's. The learned potential is poor for open 4f shells, so it melted Y in place of Gd, and only the DFT relaxation tells the two apart. There Gd is trivalent, with its 4f electrons held in the core, so their levels are left out of the gap. Our DFT code has no PAW file of Eu, Gd or Yb with 4f in the core, so VASP calculated these cells. The undoped ones are our DFT code's.", "check_against_measurements": "This method missed its check: for six elements, differences between mean shifts were 0.32 V off, where 0.25 was allowed and predicting no change gives 0.44. That supports a large change's direction, and not its size. The other quantities are unchecked. No measured shift was compared for B. Measured with Gd alone, in other stacks: about −0.35 V from a cap of unknown dose, though +0.11 V without the gate's silicon overlayer (Caraveo-Frescas et al., Applied Physics Letters, 2012).", "limits": "There is no silicon channel, gate metal or fixed charge, and the layer was put at the interface by hand. The potentials have no explicit long-range electrostatics. PET-MAD's energies favour large dipoles more than r²SCAN's do, so it probably exaggerates differences between layers. The slab's free faces can set its gap. The melt's height is fixed by an assumed volume for each oxide, which the added thickness mostly repeats.", "note": "This is one small glass. Its step scatters from glass to glass by 0.6 to 1.2 V, depending on the layer, so only the mean of many is a prediction. A state's shares are of its weight inside VASP's PAW spheres, and another division would give other shares.", "zero_of_the_shifts": "The blank only adds HfO₂ to HfO₂, which should shift nothing, yet its vacuum step lies 0.26 ± 0.05 V from that of the stack with no layer, for an unknown cause. So the zero of these shifts is unsure by about that much, and those from the blank were mostly more negative than the measured ones.", "threshold_shift_of_all_cells_V": {"mean": -0.361, "standard_error": 0.087, "cells": 128, "mean_from_the_stack_with_no_layer": -0.096}, "r2SCAN": {"vacuum_step_hafnia_less_silica_eV": -2.135, "slab_gap_eV": 4.034, "highest_filled_state_shares": {"Si": 0.01, "O": 0.97, "Hf": 0.0, "B": 0.0, "Gd": 0.03}, "lowest_empty_state_shares": {"Si": 0.0, "O": 0.15, "Hf": 0.85, "B": 0.0, "Gd": 0.0}, "threshold_shift_V": 0.352, "largest_force_left_eV_per_angstrom": 0.548, "dopants": {"B": {"effective_coordination_number": 2.94, "oxygen_bond_angstrom": 1.383, "share_of_its_oxygens_on_Si": 0.17, "share_of_its_oxygens_on_Hf": 0.33}, "Gd": {"effective_coordination_number": 5.54, "oxygen_bond_angstrom": 2.309, "share_of_its_oxygens_on_Si": 0.5, "share_of_its_oxygens_on_Hf": 0.54}}, "Si_O_Si_bridges": 42, "oxygens_on_one_Si": 12, "O_O_bonds": 0}, "structure_from_the_learned_potentials": {"cell_angstrom": [10.5, 10.5, 29.0], "elements": "Si Si Si O O Si O Si O O O O O Si O Si O Si O O O Si O O Si O O O O O Si Si Si O Si Si O Si O O O O Si O Si O O O O O Si Si O O O Si Si O O O Si O O Si O O O O O O O O O O Hf O Hf Hf Hf O O Hf O O O O O O Hf Hf O Hf Hf O O Hf Hf O O Hf Hf Hf O O O Hf O Hf O Hf Hf O O O O O Hf O O Hf O O O O O O O O O O Hf O O O O O Hf O O Hf O O O Hf B O Gd Gd Gd Gd O Gd O O O O B Gd O O O O O O", "tags": "01111111100001010101110111110010001100111110011111000000000100001001011121112222112112211221212212122121211122121112112211112121121122212122222111111111111111111111", "positions_angstrom": [[6.223, 4.49, 6.463], [6.298, 4.392, 9.538], [8.288, 2.348, 9.845], [3.037, 0.227, 12.729], [6.767, 6.704, 13.798], [1.482, 5.012, 10.854], [4.824, 4.569, 10.159], [0.13, 7.29, 12.279], [0.475, 5.747, 11.921], [4.187, 0.811, 5.813], [7.568, 8.087, 5.915], [6.368, 3.982, 7.991], [7.666, 4.291, 5.716], [6.291, 3.881, 16.318], [9.73, 7.758, 7.396], [3.8, 10.123, 11.437], [4.166, 2.169, 8.007], [6.031, 0.815, 15.711], [9.373, 4.705, 7.65], [9.648, 3.205, 9.952], [5.235, 8.668, 14.668], [5.893, 9.595, 13.48], [4.89, 8.663, 6.268], [9.127, 7.065, 12.862], [7.609, 7.577, 12.714], [7.141, 5.761, 9.702], [7.307, 7.839, 11.13], [7.906, 0.866, 10.472], [3.679, 10.112, 8.106], [10.27, 10.38, 7.123], [7.654, 0.342, 8.9], [9.988, 9.17, 8.137], [6.169, 7.696, 6.724], [6.127, 0.39, 8.288], [6.489, 7.23, 9.846], [4.214, 5.855, 10.978], [9.416, 6.224, 5.366], [9.2, 7.764, 5.861], [0.862, 4.973, 9.354], [2.675, 6.062, 10.617], [6.121, 3.65, 17.979], [0.884, 0.389, 10.917], [1.231, 9.422, 10.363], [8.571, 9.499, 8.814], [10.389, 3.931, 8.662], [4.966, 7.15, 10.355], [8.278, 1.746, 8.301], [7.062, 3.248, 10.363], [1.873, 3.586, 11.436], [7.453, 9.094, 13.411], [9.216, 4.729, 6.02], [3.746, 9.859, 6.486], [6.428, 7.874, 8.347], [5.076, 3.48, 5.858], [2.205, 9.547, 5.946], [0.645, 10.102, 5.79], [0.906, 2.618, 6.121], [0.977, 9.071, 8.757], [0.717, 1.18, 5.318], [4.356, 5.704, 12.558], [3.995, 2.358, 6.387], [5.842, 6.102, 6.425], [2.51, 2.918, 5.995], [4.596, 0.791, 8.769], [4.337, 0.759, 10.367], [0.59, 2.769, 7.741], [10.373, 3.712, 5.444], [2.806, 9.091, 10.693], [10.183, 8.895, 5.095], [6.242, 2.41, 15.702], [5.766, 0.58, 14.092], [0.227, 8.305, 11.056], [9.755, 4.722, 22.083], [9.736, 0.604, 18.272], [1.171, 4.948, 18.413], [1.074, 6.129, 20.238], [1.006, 0.587, 22.376], [6.255, 8.496, 23.473], [2.751, 3.249, 23.475], [6.255, 9.969, 22.084], [8.188, 3.232, 19.584], [9.799, 1.939, 19.834], [6.254, 1.997, 21.89], [9.908, 6.07, 18.306], [8.032, 8.68, 19.894], [4.503, 1.952, 23.848], [1.004, 1.957, 23.848], [1.056, 0.862, 20.234], [6.292, 2.326, 19.789], [9.754, 3.251, 23.475], [2.756, 9.972, 22.089], [9.718, 7.425, 19.817], [6.251, 3.248, 23.475], [7.982, 6.161, 20.25], [1.004, 7.205, 23.849], [9.758, 8.5, 23.477], [4.489, 10.194, 18.518], [2.755, 2.0, 21.89], [4.472, 0.923, 20.209], [4.504, 0.585, 22.375], [4.502, 5.834, 22.368], [7.858, 10.153, 18.444], [6.258, 7.246, 21.886], [7.768, 4.548, 16.127], [8.0, 1.953, 23.846], [1.14, 10.04, 18.058], [9.247, 7.178, 15.694], [2.741, 2.278, 19.738], [8.005, 7.202, 23.842], [1.004, 5.839, 22.372], [6.225, 7.565, 19.761], [1.0, 4.399, 23.902], [0.786, 3.352, 19.614], [1.211, 0.41, 16.158], [4.502, 8.691, 20.016], [4.503, 4.394, 23.896], [1.233, 2.364, 15.762], [2.838, 3.677, 18.131], [9.76, 2.002, 21.892], [2.755, 8.498, 23.475], [0.834, 8.64, 19.621], [2.9, 8.955, 18.106], [2.735, 0.952, 18.268], [7.988, 0.815, 20.252], [8.003, 4.395, 23.898], [4.563, 3.456, 19.952], [9.757, 9.972, 22.088], [0.537, 8.458, 16.827], [4.48, 6.142, 20.195], [6.254, 4.719, 22.083], [2.732, 7.593, 19.725], [6.26, 0.963, 18.369], [4.506, 7.2, 23.842], [2.753, 7.249, 21.888], [9.765, 7.251, 21.889], [8.791, 8.511, 17.507], [8.003, 5.834, 22.371], [1.01, 7.921, 13.484], [2.751, 4.722, 22.086], [8.004, 0.584, 22.375], [4.506, 9.642, 23.9], [8.003, 9.644, 23.901], [1.007, 9.648, 23.905], [4.473, 4.944, 18.504], [1.686, 7.221, 14.488], [5.045, 4.896, 16.056], [1.442, 1.856, 12.474], [7.192, 8.176, 15.882], [4.555, 6.439, 14.442], [9.894, 5.036, 15.01], [2.836, 7.84, 14.909], [8.016, 4.999, 18.366], [2.634, 1.959, 14.541], [0.364, 4.021, 16.761], [1.321, 5.975, 14.857], [6.154, 8.901, 18.073], [9.798, 8.014, 16.644], [3.064, 10.179, 14.928], [4.645, 0.28, 16.417], [6.17, 6.264, 18.216], [2.8, 6.213, 18.221], [0.091, 2.871, 14.265], [5.146, 9.426, 12.068], [7.315, 10.41, 16.189]]}, "structure_after_r2SCAN": {"cell_angstrom": [10.5, 10.5, 29.0], "elements": "Si Si Si O O Si O Si O O O O O Si O Si O Si O O O Si O O Si O O O O O Si Si Si O Si Si O Si O O O O Si O Si O O O O O Si Si O O O Si Si O O O Si O O Si O O O O O O O O O O Hf O Hf Hf Hf O O Hf O O O O O O Hf Hf O Hf Hf O O Hf Hf O O Hf Hf Hf O O O Hf O Hf O Hf Hf O O O O O Hf O O Hf O O O O O O O O O O Hf O O O O O Hf O O Hf O O O Hf B O Gd Gd Gd Gd O Gd O O O O B Gd O O O O O O", "tags": "01111111100001010101110111110010001100111110011111000000000100001001011121112222112112211221212212122121211122121112112211112121121122212122222111111111111111111111", "positions_angstrom": [[6.223, 4.49, 6.463], [6.372, 4.412, 9.532], [8.338, 2.33, 9.855], [3.183, 0.319, 12.729], [6.776, 6.843, 13.353], [1.642, 5.143, 10.645], [4.924, 4.614, 10.195], [0.293, 7.349, 12.224], [0.749, 5.839, 11.855], [4.187, 0.811, 5.813], [7.568, 8.087, 5.915], [6.368, 3.982, 7.991], [7.666, 4.291, 5.716], [6.728, 4.353, 15.841], [9.73, 7.758, 7.396], [3.902, 10.174, 11.436], [4.166, 2.169, 8.007], [6.511, 1.274, 15.28], [9.373, 4.705, 7.65], [9.709, 3.176, 9.969], [5.571, 9.029, 14.587], [6.203, 9.814, 13.288], [4.89, 8.663, 6.268], [9.259, 7.047, 12.714], [7.791, 7.705, 12.476], [7.244, 5.767, 9.67], [7.581, 7.98, 10.896], [7.904, 0.858, 10.476], [3.679, 10.112, 8.106], [10.27, 10.38, 7.123], [7.655, 0.34, 8.899], [9.988, 9.17, 8.137], [6.169, 7.696, 6.724], [6.127, 0.39, 8.288], [6.627, 7.248, 9.813], [4.243, 5.922, 10.897], [9.416, 6.224, 5.366], [9.2, 7.764, 5.861], [0.782, 5.082, 9.288], [2.8, 6.184, 10.242], [6.67, 4.292, 17.512], [1.092, 0.524, 10.844], [1.351, 9.535, 10.316], [8.571, 9.499, 8.814], [10.389, 3.931, 8.662], [5.175, 7.178, 10.5], [8.302, 1.74, 8.308], [7.141, 3.273, 10.356], [2.127, 3.72, 11.138], [7.726, 9.211, 13.184], [9.216, 4.729, 6.02], [3.746, 9.859, 6.486], [6.428, 7.874, 8.347], [5.076, 3.48, 5.858], [2.205, 9.547, 5.946], [0.645, 10.102, 5.79], [0.906, 2.618, 6.121], [0.977, 9.071, 8.757], [0.717, 1.18, 5.318], [4.048, 5.786, 12.473], [3.995, 2.358, 6.387], [5.842, 6.102, 6.425], [2.51, 2.918, 5.995], [4.596, 0.791, 8.769], [4.376, 0.818, 10.362], [0.59, 2.769, 7.741], [10.373, 3.712, 5.444], [2.907, 9.13, 10.702], [10.183, 8.895, 5.095], [6.704, 2.877, 15.24], [6.264, 0.874, 13.701], [0.37, 8.478, 11.136], [10.222, 5.466, 21.542], [10.142, 1.315, 17.854], [1.617, 5.682, 17.859], [1.692, 6.767, 19.715], [1.473, 1.33, 21.835], [6.722, 9.239, 22.932], [3.218, 3.992, 22.934], [6.722, 10.713, 21.543], [8.668, 4.01, 19.121], [10.258, 2.76, 19.3], [6.722, 2.74, 21.35], [10.464, 6.858, 17.918], [8.389, 9.475, 19.58], [4.97, 2.696, 23.307], [1.472, 2.701, 23.307], [1.492, 1.561, 19.685], [6.773, 3.058, 19.274], [10.222, 3.994, 22.935], [3.223, 10.716, 21.549], [10.042, 8.257, 19.297], [6.719, 3.991, 22.934], [8.413, 6.896, 19.671], [1.472, 7.949, 23.308], [10.225, 9.243, 22.936], [4.933, 10.883, 18.106], [3.222, 2.743, 21.349], [4.933, 1.656, 19.732], [4.972, 1.329, 21.834], [4.97, 6.577, 21.828], [8.308, 10.866, 18.041], [6.725, 7.989, 21.345], [8.141, 5.081, 15.518], [8.468, 2.696, 23.306], [1.539, 10.815, 17.746], [9.557, 7.672, 15.572], [3.197, 3.026, 19.222], [8.473, 7.946, 23.301], [1.471, 6.582, 21.832], [6.655, 8.206, 19.251], [1.468, 5.143, 23.361], [1.354, 4.085, 19.176], [1.558, 1.196, 15.906], [4.901, 9.357, 19.521], [4.97, 5.137, 23.356], [1.916, 3.105, 15.581], [3.221, 4.324, 17.41], [10.228, 2.745, 21.351], [3.223, 9.241, 22.934], [1.296, 9.307, 19.176], [3.306, 9.696, 17.567], [3.206, 1.667, 17.806], [8.449, 1.618, 19.755], [8.47, 5.138, 23.357], [4.957, 4.158, 19.322], [10.224, 10.715, 21.548], [0.894, 9.226, 16.357], [5.041, 6.806, 19.612], [6.721, 5.463, 21.542], [3.165, 8.259, 19.186], [6.708, 1.653, 17.924], [4.973, 7.944, 23.301], [3.221, 7.992, 21.348], [10.233, 7.995, 21.348], [9.281, 9.1, 17.368], [8.471, 6.578, 21.83], [1.011, 7.711, 13.624], [3.219, 5.465, 21.546], [8.472, 1.327, 21.834], [4.974, 10.386, 23.359], [8.47, 10.387, 23.36], [1.474, 10.391, 23.364], [4.93, 5.602, 17.856], [1.976, 7.412, 14.595], [5.391, 5.295, 15.708], [1.744, 2.11, 12.376], [7.438, 8.538, 15.83], [4.723, 6.779, 14.145], [10.256, 5.456, 14.572], [3.064, 8.238, 14.649], [8.648, 5.668, 17.701], [3.152, 2.444, 14.302], [0.356, 4.512, 16.657], [1.841, 6.226, 15.293], [6.6, 9.599, 17.716], [10.2, 8.623, 16.359], [3.325, 10.537, 14.931], [5.13, 0.825, 16.043], [6.697, 7.022, 17.508], [3.325, 6.894, 17.682], [0.671, 3.465, 14.098], [5.291, 9.504, 11.997], [7.785, 10.907, 15.845]]}, "run_times": ["melt and quench of 2 cells with the learned potential PET-MAD, 64 runs (164 atoms): 2,567 to 9,556 s each on 4 vCPUs (AMD EPYC, Intel Xeon).", "r²SCAN relaxation in VASP, 128 runs (164 atoms): 756 to 5,720 s each on 16 vCPUs (AMD EPYC, Intel Xeon).", "HSE06 single point in VASP, 4 runs (164 atoms): 1,456 to 2,248 s each on 16 vCPUs (AMD EPYC, Intel Xeon)."]}